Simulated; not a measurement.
{"material": "amorphous Sc₀.₈Hf₀.₂O₀.₉₇N₀.₄₂ on 4H-SiC", "family": "amorphous insulators on GaN and silicon carbide", "design": {"channel": "4H-SiC", "host": "Sc", "guest": "Hf", "share": 0.2, "nitrogen": 0.3}, "what": "band alignment of amorphous Sc₀.₈Hf₀.₂O₀.₉₇N₀.₄₂ on 4H-SiC(0001)", "method": "The line-up is the mean of 10 stacks in r²SCAN, and the insulator's edges are the median of 6 vibrating cells in dielectric-dependent PBE0. All were quenched with the learned potential PET-MAD. The channel's edges are HSE06's, with spin–orbit coupling. The code is our DFT code, but for the channel's lattice and spin–orbit shift and the permittivity, which are VASP's. The interfaces are abrupt, with no interlayer. A stack has a gap if r²SCAN gives it over 0.3 eV at its one k-point. The others are averaged in, and the barriers are unsound if they are the majority. The optical permittivity is from r²SCAN in VASP.", "check_against_measurements": {"summary": "Barriers for holes were compared with 18 photoemission values from three groups, mostly of simple oxides on GaN. A change of insulator within one group's values was 0.63 eV off, against 1.03 eV for predicting no change, but among the metal oxides alone it was hardly better than predicting no change. Barriers for electrons failed the same check (1.6 eV off, no better than no change), and oxynitrides, the interface's own dipole and the other properties are unchecked.", "properties": {"barrier for holes": {"bar": "missed, with an error in a change of 0.63 eV, where 0.5 was allowed and predicting no change gives 1.03", "least_change_taken_as_resolved": "0.65 eV"}}, "failed": {"barrier for electrons": "an error in a change of 1.63 eV, against a bar of 0.50 and 1.60 for predicting no change"}}, "known_limit": "Against 12 measured cases on GaN and SiC, ten of this method's conduction edges were within about 0.8 eV, as often high as low. MgO's was about 3 eV too low, and that of an oxide of Al and Ti 1.5 eV too high. So a change in the barrier for electrons between insulators was no better than predicting none.", "caveats": ["By our own rule, a cell is partly crystallised if its cations' strongest Bragg peak is over half a perfect crystal's. Glassy ones have 0.15 to 0.4 of it, and some lie between.", "The hybrid's gaps of these glasses can miss those of real films by about 2 eV either way. Silica's is 9.9 eV against a measured 8.9 (Afanas'ev and Stesmans, 2000), and MgO's barriers on GaN are 2.3 eV for holes and 0.1 for electrons, against a measured 1.2 and 2.8 (Supardan and colleagues, 2019)."], "percent_of_stacks_with_a_gap": 100.0, "channel_gap_ev": 3.137, "values": {"electron_barrier_ev": 0.025, "hole_barrier_ev": 0.911, "insulator_gap_ev": 4.073}, "standard_errors_of_sampling": {"electron_barrier_ev": 0.156, "hole_barrier_ev": 0.13, "insulator_gap_ev": 0.146}, "partly_crystallised_but_counted_with_the_rest": {"stacks": "0 of 10", "cells_of_the_glass": "1 of 6"}, "definitions": "The barrier for holes is the channel's valence edge less the insulator's, and that for electrons is the insulator's conduction edge less the channel's. By our own rule, the glass's valence edge passes over one filled level for every 20 anions, which in oxides usually puts it 0.2 to 0.7 eV under the highest, and with nitrogen can put it further. Its conduction edge passes over up to as many empty levels that are spread over fewer than ten atoms.", "run_times": ["r²SCAN and HSE06 on the channel's crystal in our DFT code (8 atoms): 8 s on 16 vCPUs (Intel Xeon).", "melt, quench and vibrations of the glass with PET-MAD, 6 runs (108 atoms): 2,408 to 2,634 s each on 4 vCPUs (AMD EPYC).", "r²SCAN relaxation of the glass in our DFT code, 6 runs (108 atoms): 141 to 723 s each on 16 vCPUs (AMD EPYC, Intel Xeon).", "levels of the glass in our DFT code, once with HSE06 and twice with dielectric-dependent PBE0, 6 runs (108 atoms): 315 to 1,422 s each on 16 vCPUs (AMD EPYC, Intel Xeon).", "melt and quench of the insulator on the channel with PET-MAD, 10 runs (286 atoms): 1,500 to 2,604 s each on 16 vCPUs (AMD EPYC).", "r²SCAN relaxation of the stack in our DFT code, 10 runs (382 atoms): 247 to 513 s each on 16 vCPUs (AMD EPYC, Intel Xeon)."]}